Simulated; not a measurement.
{"formula": "Y6RhSn2", "space_group": "P-62m", "property": "relaxed structure and formation energy", "method": {"name": "r²SCAN", "program": "dft", "known_error": "On alloys and other crystals with few anions or none in our tests, it missed measured formation enthalpies by 0.05 eV per atom and volumes by 1.5% on average. Its competing phases and elements may have used any of our builds. Put on one zero, their energies agreed within 0.13 meV per atom in nine of ten, but about one magnetic run in fifty ended in another state."}, "notes": ["A learned potential took the relaxation's first steps, and DFT finished it. No distortion of lower symmetry was looked for, except any that an order of spins or orbitals brings, so the crystal may be unstable against one.", "The values with spin–orbit coupling rest on a further run, with no atom moved and the spins started along c. All the others leave it out.", "The hull is built from a list of measured and predicted phases of these elements, in the same method. Most of those were relaxed by a learned potential and then loosely by DFT, which in a few left the potential's cell as it was.", "In our tests the cohesive energies of 22 transition metals missed by 0.4 eV per atom on average, and a compound carries its elements' errors in proportion.", "The states at the Fermi level are averaged over about 0.1 eV.", "A label such as Y1 counts that element's sites, in the structure's order.", "The formation energy is relative to hcp Y (ferromagnetic in r²SCAN, unlike the real metal; the moments lower that metal by about 40 meV per Y atom), fcc Rh and grey Sn.", "Our list of phases has no other structure of this formula, so none was compared.", "r²SCAN puts grey tin, the reference for Sn, about 0.1 eV per atom too far below white tin, the metal (against the real difference in Mehl et al., arXiv:2010.07168). So a metal's formation energy can be about 0.1 eV too high for each Sn atom, as our fit to measured intermetallics also finds, with a wide scatter. That changes its energy above the hull only where elemental Sn is a competing phase.", "r²SCAN can give a metal moments that are too large, or that the real one lacks, and can choose the wrong order."], "values": {"formation_energy_eV_per_atom": -0.692, "energy_above_hull_meV_per_atom": 50, "cohesive_energy_eV_per_atom": 4.77, "band_gap_eV": 0.0, "states_at_fermi_level_per_eV_per_atom": 0.73, "unenhanced_sommerfeld_coefficient_mJ_per_K2_per_mol_of_atoms": 1.72, "density_g_per_cm3": 5.81, "volume_Å3_per_atom": 27.73, "magnetic_order": "ferromagnetic", "kind_of_order_is_decided_in_this_method": true, "net_moment_μB_per_formula_unit": 2.47, "formation_energy_with_spin_orbit_eV_per_atom": -0.693, "band_gap_with_spin_orbit_eV": 0.0, "states_at_fermi_level_with_spin_orbit_per_eV_per_atom": 0.74, "dimensions_of_bonding": 3, "is_polar": false, "nearest_neighbours_Å": {"Y–Rh": 2.88, "Y–Sn": 3.25}, "neighbours": {"Y1": "4 Sn at 3.27 Å, 1 Rh at 3.39 Å and 6 Y (4 at 3.59 and 2 at 3.61 Å)", "Y2": "2 Rh at 2.88 Å (91° apart), 2 Sn at 3.25 Å and 8 Y (2 at 3.50, 4 at 3.59 and 2 at 3.61 Å)", "Rh": "9 Y (6 at 2.88 and 3 at 3.39 Å)", "Sn": "9 Y (3 at 3.25 and 6 at 3.27 Å)"}, "lowest_mixture_of_other_formulas": [{"formula": "Y5Sn3", "space_group": "P6_3/mcm", "share_of_atoms": 0.593, "formation_energy_eV_per_atom": -0.866, "structure_is_from": "the Materials Project"}, {"formula": "Y5Rh2", "space_group": "C2/c", "share_of_atoms": 0.259, "formation_energy_eV_per_atom": -0.586, "structure_is_by_analogy": true}, {"formula": "Y3Rh", "space_group": "Pnma", "share_of_atoms": 0.148, "formation_energy_eV_per_atom": -0.52, "structure_is_from": "the Materials Project"}], "energy_above_that_mixture_meV_per_atom": 50}, "structure": {"cell": {"a": 8.385, "c": 4.098}, "sites": [["Y", "3f", 0.4039, 0, 0], ["Y", "3g", 0.7587, 0, 0.5], ["Rh", "1a", 0, 0, 0], ["Sn", "2d", "1/3", "2/3", 0.5]], "relaxed_in": "r²SCAN", "before_relaxation": {"source": "a calculated one from the Alexandria database", "space_group": "P-62m", "cell": {"a": 8.317, "c": 4.159}, "sites": [["Y", "3f", 0.4027, 0, 0], ["Y", "3g", 0.7588, 0, 0.5], ["Rh", "1a", 0, 0, 0], ["Sn", "2d", "1/3", "2/3", 0.5]]}}, "run_times": {"relaxation_and_ground_state": ["The learned potential PET-MAD, first guess at the structure, which DFT may not use (9 atoms): 12 s on 4 vCPUs (AMD EPYC).", "r²SCAN single point, 9 runs (9 atoms): from 12 s (225 k-points, light settings) to 65 s (432 k-points, spin-polarised) on 4 vCPUs (AMD EPYC), summing to 4.7 min.", "r²SCAN single point, 7 runs (spin-polarised): from 29 s (18 atoms, 5×5×5 k-mesh, light settings) to 96 s (18 atoms, 162 k-points, light settings) on 16 vCPUs (AMD EPYC), summing to 7.8 min.", "r²SCAN relaxation, 3 runs (spin-polarised): from 25 s (9 atoms, 225 k-points, 6 steps) to 3.0 min (36 atoms, 75 k-points, 7 steps) on 16 vCPUs (AMD EPYC), summing to 4.9 min.", "r²SCAN single point with band energies (9 atoms, 432 k-points, bands at 98 k-points, spin-polarised): 27 s on 16 vCPUs (AMD EPYC).", "r²SCAN single point with density of states (9 atoms, 112 k-points, 896-point k-mesh for the density of states, spin-polarised): 31 s on 16 vCPUs (AMD EPYC).", "r²SCAN+SOC single point with density of states (9 atoms, 112 k-points, 896-point k-mesh for the density of states): 45 s on 16 vCPUs (AMD EPYC).", "Together these used 4.2 vCPU-hours."]}}